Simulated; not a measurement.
{"formula": "Mn12O5F19", "space_group": "P1", "property": "orbital make-up of the electronic states", "method": {"name": "r²SCAN+U (U = 1.7 eV on Mn), with Löwdin's projections of the states", "program": "our DFT code", "known_error": "In our tests on eleven compounds of Cr to Ni, VASP's U, which acts on other orbitals than our DFT code's, gave the d states 1 to 9 points more of the valence edge, in one made the lowest empty state another band's, and moved the d states' centre up by up to 0.4 eV and the anion's p down by up to 0.6 in the five where those were compared, while another choice of orbitals often changes a share by 10 to 60% of itself."}, "notes": ["Our DFT code projects the states on free atoms' orbitals, made orthogonal by Löwdin's method, and our own script averages over energy, so counts and shares are approximate.", "A shell's centre is the mean energy of the middle 80% of its filled states, over all its element's atoms, and its marks are the means around their 10% and 90% points. Its count includes its share of the bonds, so a formally empty shell has one too.", "What a shell has below the lowest energy that is counted, as in the 2s bands of N, O and F, is left out, so its count can be short.", "Energies are from the Fermi level, and states are counted down to −12 eV. A shell may have gaps between its marks, so its centre is a mean and needn't be a level. Weight in a distant band can pull a mark far out, and the centre too.", "The U lowers the filled states of the shell that it acts on and raises the empty ones, so these figures depend on its size.", "Densities of states are of both spins, and are converged to about 5%, except beside narrow peaks and in dips. Those at the Fermi level are averaged over about 0.1 eV, so beside a steep edge they take in its tail.", "The rest of the states lies in shells that aren't named, such as most elements' outer s, or in no orbital, as between the atoms. Most metals' empty p shells aren't projected on, so their neighbours' counts and shares take in part of that weight.", "The remaining notes are on the crystal's structure and ground state.", "r²SCAN+U can choose the wrong magnetic order, or give one to a crystal that really has none."], "caution": "The crystal's structure or ground state is in some doubt; see the notes after the results.", "structure": {"cell": {"a": 4.807, "b": 5.746, "c": 15.763, "alpha": 90.35, "beta": 90.03, "gamma": 93.31}, "sites": [["Mn", "1a", 0, 0, 0], ["Mn", "1a", 0.0142, 0.3162, 0.831], ["Mn", "1a", 0.0106, 0.3093, 0.1607], ["Mn", "1a", 0.0253, 0.9845, 0.6756], ["Mn", "1a", 0.0265, 0.0054, 0.337], ["Mn", "1a", 0.052, 0.3231, 0.4986], ["Mn", "1a", 0.5069, 0.7999, 0.5009], ["Mn", "1a", 0.5051, 0.4745, 0.3333], ["Mn", "1a", 0.5266, 0.488, 0.6592], ["Mn", "1a", 0.5318, 0.5212, 0.9971], ["Mn", "1a", 0.5342, 0.8387, 0.1641], ["Mn", "1a", 0.5618, 0.8345, 0.8359], ["O", "1a", 0.2272, 0.2704, 0.3971], ["O", "1a", 0.3077, 0.5467, 0.5506], ["O", "1a", 0.7421, 0.7961, 0.9411], ["O", "1a", 0.8041, 0.0502, 0.782], ["O", "1a", 0.8067, 0.0448, 0.1015], ["F", "1a", 0.2428, 0.0462, 0.8981], ["F", "1a", 0.2685, 0.273, 0.728], ["F", "1a", 0.258, 0.2654, 0.0482], ["F", "1a", 0.269, 0.0364, 0.5639], ["F", "1a", 0.2594, 0.0592, 0.2242], ["F", "1a", 0.2771, 0.7635, 0.0563], ["F", "1a", 0.2804, 0.5529, 0.2183], ["F", "1a", 0.3046, 0.5565, 0.8782], ["F", "1a", 0.2991, 0.7751, 0.39], ["F", "1a", 0.3344, 0.7833, 0.7299], ["F", "1a", 0.7445, 0.5474, 0.1134], ["F", "1a", 0.7568, 0.779, 0.6048], ["F", "1a", 0.7513, 0.7668, 0.2802], ["F", "1a", 0.7798, 0.5543, 0.7673], ["F", "1a", 0.7606, 0.5555, 0.443], ["F", "1a", 0.7753, 0.0447, 0.4553], ["F", "1a", 0.7809, 0.2566, 0.2736], ["F", "1a", 0.8028, 0.3004, 0.9413], ["F", "1a", 0.8369, 0.2835, 0.6062]], "relaxed_in": "r²SCAN+U (U = 1.7 eV on Mn)", "starting_structure": "a calculated one from the Materials Project"}, "values": {"filled_shells": {"Mn 3d": {"electrons_per_atom": 5.0, "centre_eV": -3.5, "lower_mark_eV": -6.5, "upper_mark_eV": -1.3}, "O 2p": {"electrons_per_atom": 5.1, "centre_eV": -3.7, "lower_mark_eV": -6.1, "upper_mark_eV": -1.2}, "F 2p": {"electrons_per_atom": 5.7, "centre_eV": -5.64, "lower_mark_eV": -7.1, "upper_mark_eV": -3.7}}, "states_at_the_fermi_level_per_eV_per_atom": 0.22, "mean_states_per_eV_per_atom_in_ranges_from_the_fermi_level": {"−1.5 to 0 eV": 0.26, "−0.3 to 0 eV": 0.15, "0 to 0.3 eV": 0.18, "0 to 1.5 eV": 0.092}, "shares_at_the_fermi_level_percent": {"Mn 3d": 52, "O 2p": 29, "F 2p": 15, "the rest": 4}, "states_at_the_fermi_level_per_eV_per_atom_of_its_element": {"Mn 3d": 0.34, "O 2p": 0.46, "F 2p": 0.061}}, "ground_state": {"method": "r²SCAN+U", "program": "our DFT code", "energy_above_hull_meV_per_atom": 57, "magnetic_order": "ferromagnetic", "kind_of_order_is_decided_in_this_method": false}, "notes_on_the_results": {"notes": ["Within 1.5 eV of the Fermi level the density of states, per eV and atom and averaged over about 0.1 eV, is highest (0.48) at −1.30 eV. It stays above half of that from −2.03 to −0.93 eV, which reaches beyond those 1.5 eV. Within 1.5 eV of the Fermi level it is lowest (0.000) at the upper end of that range.", "The remaining notes are on the crystal's structure and ground state.", "The magnetic order is undecided, since the lowest states are too close to rank with confidence.", "The electrons with a U may settle in several states, and this is the lowest that a search found in this cell.", "The ground state's Fermi level lies about 0.3 eV below a gap of about 0.3 eV, with 2 holes between them for every 36 atoms.", "The crystal comes out as a metal with its U, which suits insulators: a U favours moments, and an order of charges or orbitals that would open a gap can be missed."]}, "run_times": {"this_property": ["Our DFT code, r²SCAN+U single point with density of states (36 atoms, 144 k-points, 840-point k-mesh for the density of states, spin-polarised): 49 min on 16 vCPUs (Intel Xeon)."]}}